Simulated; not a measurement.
{"formula": "Na3Pt10Si5", "space_group": "R32", "property": "Bader charges", "method": {"name": "r²SCAN, with Bader's analysis of the density", "program": "our DFT code", "known_error": "In our tests on over 100 crystals, our DFT code's and VASP's mean charges of an element differed by 0.01 e in the median, and by about 0.3 e at most, in perchlorates, where our DFT code's match a calculation with all the electrons."}, "notes": ["Sites are numbered by element in the order of the structure's list, and are given only where an element's atoms differ by 0.05 e or more.", "A Bader charge is not an oxidation state: in a salt it's usually smaller, and in an alloy it also counts how the atoms share the space.", "Our own script averages the atoms' charges, and gives any maximum of the density on a bond between two like atoms of a non-metal or metalloid to those atoms.", "Electrons between the atoms, as in an electride, count as an atom's unless the density has a maximum there.", "The values leave out spin–orbit coupling."], "structure": {"cell": {"a": 10.181, "c": 10.186}, "sites": [["Na", "9d", 0.6403, 0, 0], ["Pt", "3a", 0, 0, 0], ["Pt", "9e", 0.2017, 0, 0.5], ["Pt", "18f", 0.0318, 0.185, 0.7766], ["Si", "6c", 0, 0, 0.3792], ["Si", "9d", 0.2472, 0, 0]], "relaxed_in": "r²SCAN", "starting_structure": "a calculated one from the Open Quantum Materials Database"}, "values": {"mean_charges_e": {"Na": 0.84, "Pt": -0.96, "Si": 1.41}, "charges_of_unlike_sites_e": {"Pt1": -0.68, "Pt2": -1.05, "Pt3": -0.95, "Si1": 1.71, "Si2": 1.2}, "mean_basin_volumes_Å3": {"Na": 9.2, "Pt": 22.9, "Si": 9.6}}, "ground_state": {"method": "r²SCAN", "program": "our DFT code", "energy_above_hull_meV_per_atom": 0, "magnetic_order": "none"}, "run_times": {"this_property": ["Our DFT code, r²SCAN single point with Bader charges (18 atoms, 320 k-points): 41 s on 16 vCPUs (AMD EPYC)."]}}